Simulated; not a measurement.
{"step": "H2* → 2 H*", "covered_by": "N(CH3)2*, 3 in the cell, or 2.9 a nm²", "face": "IrAl(110)", "about": "Part of a network of reactions for the thermal atomic layer deposition of IrAl on itself. The slab was cut from the crystal at rev-vdW-DF2's lattice (a = 3.006 Å), and is 6.5 Å thick, with its lowest 50% of atoms held and Al and Ir outermost. In rev-vdW-DF2 it had the lowest surface energy, by only 1 to 3%, of 8 endings of 5 low-index faces that aren't polar, each in its smallest cell, at chemical potentials midway between those of the film's equilibria with its two neighbouring solids. In rev-vdW-DF2's tests of this slab with Cl, CO and an adatom, a finer k-mesh than the energies' moved an energy of adsorption by up to 0.04 eV (2.2%), a wider cell (where the site was the same) by 0.02 eV (1.0%), and more held layers by 0.08 eV (4.1%), where the percentages are of those energies' mean size.", "method": "Plane-wave PAW DFT in our DFT code. rev-vdW-DF2 made the structures and vibrations, from starts that learned potentials proposed, and r²SCAN+rVV10, optB88-vdW and RPBE are single points on those structures. optB88-vdW is close kin to rev-vdW-DF2, so their agreement shows little. RPBE has no dispersion, so it binds large fragments too weakly, to the slab and to each other. A star marks what is adsorbed. Energies are electronic, with no zero-point energy unless they say so. PET-MAD ran with D3 dispersion. The slab is Al32Ir32, with its lowest 32 atoms held, in a cell of 1.02 nm² by 22.5 Å, with a dipole correction. Its k-mesh is 2×2 shifted for structures and 3×3 for energies, which are extrapolated from a Gaussian smearing of 0.2 eV. Each energy had a search for lower electronic states. rev-vdW-DF2's also tested for a magnet, and the other methods have spin only where it found one. In a bond or a structure the slab's atoms are marked (s) and the layer's (l), and z is from the slab's highest atom under the layer alone. Atoms count as bonded within 1.22 times the sum of their covalent radii plus 0.1 Å, and hollows of different stacking aren't told apart. Wavenumbers are with the slab held still, so by the reduced mass the stretch of a bond to one of its atoms is too low, by up to about half where that atom is much the lighter. The layer is held still too, so the stretch of a heavy atom's bond to one of its light atoms can be several times too low. The layer's copies are spectators, and whatever the equation names is added to them. Every structure has that same count, which stay whole on the slab but are arranged anew, and its energy is taken against the layer alone, as its own search arranged it, which needn't be the lowest way. What is added can squeeze the spectators into the rest of a small cell, which can cost more than on a wide face at this coverage. Only a metal atom that is added, bare or in a complex, may bond to spectators, and not if one of its ligands is their like. Any other bond to one counts as another species, and so as another step. Whether such a layer would form, or last at a process's temperature, isn't tested here. Each reactant and product is at its lowest found, in a cell of its own with the whole layer. But H2* was sought by landing the free molecule, so a lower form may lie behind a barrier. A path may pass through such a form, and the values still count from the given one.", "the_layer_alone_in_rev-vdW-DF2": {"copies_by_their_bonds": {"N to 1 Al and 1 Ir": 3}}, "search": "The learned potential PET-MAD began 18 scans and 40 guesses with the bonds half made, tried tops in 64 further arrangements of the spectators, and refined the lowest. DFT tried 3 of its lowest paths, and a lower one may exist. Moves between sites, of the spectators too, are taken to be faster than the step.", "known_errors": ["Against 15 barriers of small molecules on Ru, Rh, Ir and NiAl, derived from measurements (three are those of functionals that match molecular beams, one of them RPBE), the mean absolute error was 0.41 eV (46% of the mean size) in rev-vdW-DF2, 0.50 (55%) in r²SCAN+rVV10, 0.35 (39%) in optB88-vdW and 0.16 (18%) in RPBE. On average rev-vdW-DF2 put the 7 from the gas 0.56 eV (77%) too low, the 5 splittings on the surface 0.29 eV (31%) too low and the 3 recombinations 0.28 eV (22%) too high. In rev-vdW-DF2, 29 differences between them of over 0.2 eV (0.87 on average) were 58% off, and 86% had the right sign. So rev-vdW-DF2 missed our pass mark (0.2 eV and 25%, with differences under 50% off and 85% right in sign). RPBE met it. Trends between faces are barely tested. No measured case had a halogen, a precursor or a large ligand, or was on Mo or a silicide.", "That check is of clean faces. Among spectators only two values were checked, water's binding among O on Ru and CO's barrier to burning among O on Rh (with 0.44 of a layer, against the measured 0.5), and the mean absolute error was 0.18 eV (20% of the mean size) in rev-vdW-DF2, 0.33 (37%) in r²SCAN+rVV10, 0.18 (21%) in optB88-vdW and 0.27 (30%) in RPBE. These are too few for a pass.", "A lower arrangement may exist. A fragment that is no step's reactant has seldom had such a start.", "Of 161 random states and tops on covered faces, a search twice as long from another seed found one lower by over 0.1 eV for 29 (18%), by 1.12 eV at most, and only a higher one for 25. It found one for 1 of the 2 that had none.", "In 14 random cases with no spin in the narrower cells, VASP's r²SCAN+rVV10 gave the saddles' heights over their two ends within 0.008 eV of this program's on average (1.0% of their mean size), and 0.04 eV at worst."], "outcome": "The top is a saddle that was converged on DFT's forces, with a negative curvature along its mode. DFT relaxations from its two sides gave the structures before and after it. Those could stop at 0.05 eV/Å, so either may be a shelf and no true minimum. The saddle's mode hardly changes the reacting H–H distance, so it's mainly another motion, such as a turn, a slide or an approach to the slab.", "top_above_the_reactants_eV": {"covered": {"rev-vdW-DF2": 0.24, "r²SCAN+rVV10": 0.15, "optB88-vdW": 0.28, "RPBE": 0.33, "range": "0.18 eV, 72% of their mean size (0.13 eV without RPBE)"}}, "top_above_the_free_molecule_eV": {"covered": {"rev-vdW-DF2": 0.16, "r²SCAN+rVV10": 0.08, "optB88-vdW": 0.17, "RPBE": 0.33, "range": "0.25 eV, 135% of their mean size (0.09 eV without RPBE)", "signs": "agree"}, "clean": {"rev-vdW-DF2": 0.06, "r²SCAN+rVV10": -0.01, "optB88-vdW": 0.08, "RPBE": 0.22}}, "top_above_the_products_eV": {"covered": {"rev-vdW-DF2": 1.6, "r²SCAN+rVV10": 1.83, "optB88-vdW": 1.52, "RPBE": 1.57, "range": "0.31 eV, 19% of their mean size (0.31 eV without RPBE)"}, "clean": {"rev-vdW-DF2": 1.3, "r²SCAN+rVV10": 1.46, "optB88-vdW": 1.23, "RPBE": 1.25}}, "reaction_energy_eV": {"covered": {"rev-vdW-DF2": -1.36, "r²SCAN+rVV10": -1.68, "optB88-vdW": -1.24, "RPBE": -1.23, "range": "0.45 eV, 33% of their mean size (0.44 eV without RPBE)", "signs": "agree"}}, "rise_of_the_top_from_the_clean_face_eV": {"rev-vdW-DF2": 0.09, "r²SCAN+rVV10": 0.09, "optB88-vdW": 0.1, "RPBE": 0.12, "range": "0.03 eV, of values near zero (0.01 eV without RPBE)", "signs": "agree"}, "rates": {"about": "By transition-state theory, at kT/h over the highest in free energy of the top and the two sides, with no tunnelling, diffusion or count of equivalent paths. Where two fragments meet, a constant is per site, and is to be multiplied by both coverages. The adsorbate's atoms vibrate harmonically on a rigid slab, with imaginary modes and those under 50 cm⁻¹ raised to that, which understates the entropy of what is loosely bound. They leave out the layer's own vibrations and the entropy of its arrangements.", "°C": [200, 300, 400], "forward": {"rev-vdW-DF2_zero_point_change_to_the_top_eV": -0.01, "rev-vdW-DF2_prefactor_over_the_top_at_300_°C_per_s": "1.0e+12", "log10_rate_constant_per_s": {"rev-vdW-DF2": [9.7, 10.0, 10.3], "r²SCAN+rVV10": [10.6, 10.8, 11.0], "optB88-vdW": [9.2, 9.7, 10.0], "RPBE": [8.6, 9.2, 9.6], "range": [2.0, 1.6, 1.4], "range_without_RPBE": [1.4, 1.1, 1.0]}}, "backward": {"rev-vdW-DF2_zero_point_change_to_the_top_eV": -0.04, "rev-vdW-DF2_prefactor_over_the_top_at_300_°C_per_s": "6.6e+13", "log10_rate_constant_per_s": {"rev-vdW-DF2": [-2.9, 0.1, 2.3], "r²SCAN+rVV10": [-5.4, -1.9, 0.5], "optB88-vdW": [-2.1, 0.8, 2.8], "RPBE": [-2.6, 0.4, 2.5], "range": [3.3, 2.7, 2.3], "range_without_RPBE": [3.3, 2.7, 2.3]}}, "from_the_gas": {"about": "Of an ideal gas that is trapped at every collision, and then either leaves or takes this step, on 15 sites a nm². It assumes a free way to where the path begins, which may be a ready hole in the layer, so the real chance may be orders of magnitude lower.", "collisions_per_site_and_s_at_10_Pa": [57000.0, 52000.0, 48000.0], "log10_chance_per_collision_if_the_way_in_is_free": {"rev-vdW-DF2": [-2.2, -1.8, -1.5], "r²SCAN+rVV10": [-1.4, -1.1, -0.9], "optB88-vdW": [-2.4, -1.9, -1.6], "RPBE": [-4.1, -3.3, -2.8], "range": [2.7, 2.2, 1.9], "range_without_RPBE": [1.0, 0.8, 0.7]}}}, "in_rev-vdW-DF2": {"apart": {"H2*": "it lies clear of the slab", "H*": "H to 1 Ir"}, "along_the_path": {"before": {"eV_against_the_top_on_the_structures_mesh": -0.33, "parting_H1–H2_Å": 0.76, "bonded": "it lies clear of the slab"}, "top": {"eV_against_the_top_on_the_structures_mesh": 0.0, "parting_H1–H2_Å": 0.78, "bonded": "no bond to the slab"}, "after": {"eV_against_the_top_on_the_structures_mesh": -1.22, "parting_H1–H2_Å": 2.01, "bonded": "H to 1 Ir (×2)"}}, "at_the_top": {"bonds_to_the_slab_Å": "none, and the nearest contact is 2.18 Å", "own_bonds_Å": {"H1–H2": 0.78}, "bader_charge_e": -0.02, "bader_charges_e": {"H1": -0.01, "H2": -0.01}, "work_function_eV": {"the_layer_alone": 3.7, "with_it": 3.53}, "wavenumbers_cm-1": "530i 42i 254 272 379 3798", "to_the_nearest_spectators_Å": ["H2–H(l) 2.81", "H1–H(l) 3.21", "H2–N(l) 3.53"], "structure_Å": "H1 0.00 0.00 2.08; H2 0.12 -0.70 1.77; H(l) 2.83 0.03 1.87; H(l) 1.98 2.51 1.73; N(l) 1.31 -4.01 1.46"}}, "notes": ["On the clean face, the saddle's mode hardly changes the reacting H–H distance, so it's mainly another motion, such as a turn, a slide or an approach to the slab."], "run_times": ["a search for a fragment's layers with the learned potential PET-MAD (136 atoms): 3,803 s on 16 vCPUs (AMD EPYC).", "anneals by molecular dynamics, and relaxations with a learned potential, and not DFT (91 atoms): 115 s on one shared H100.", "relaxations with a learned potential, and not DFT (91 atoms): 1 s on one shared H100.", "rev-vdW-DF2 relaxation of a slab in our DFT code, 5 runs (91 atoms): 86 to 119 s each on 16 vCPUs (AMD EPYC, Intel Xeon).", "rev-vdW-DF2 single point on a slab in our DFT code, with a search for lower electronic states, 4 runs (91 to 93 atoms): 17 to 305 s each on 16 vCPUs (AMD EPYC, Intel Xeon).", "a search for a fragment's poses with the learned potential PET-MAD (66 atoms): 129 s on 16 vCPUs (AMD EPYC).", "a search for a step's saddles with the learned potential PET-MAD, 2 runs (66 to 93 atoms): 1,424 to 1,571 s each on 16 vCPUs (AMD EPYC).", "a search for a fragment's poses among spectators with the learned potential PET-MAD (93 atoms): 183 s on 16 vCPUs (AMD EPYC).", "rev-vdW-DF2 search for a saddle and its ends in our DFT code, with the learned potential PET-MAD choosing the steps (93 atoms): 553 s on 16 vCPUs (AMD EPYC).", "r²SCAN+rVV10 single point on a slab in our DFT code, with a search for lower electronic states, 2 runs (91 to 93 atoms): 93 to 316 s each on 16 vCPUs (AMD EPYC, Intel Xeon).", "optB88-vdW single point on a slab in our DFT code, with a search for lower electronic states, 2 runs (91 to 93 atoms): 33 to 47 s each on 16 vCPUs (AMD EPYC, Intel Xeon).", "RPBE single point on a slab in our DFT code, with a search for lower electronic states, 2 runs (91 to 93 atoms): 20 to 103 s each on 16 vCPUs (AMD EPYC, Intel Xeon).", "rev-vdW-DF2 force constants of an adsorbate by finite differences in our DFT code (93 atoms): 180 s on 16 vCPUs (Intel Xeon)."]}